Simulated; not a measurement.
{"formula": "Cs3Bi2Br9", "space_group": "P-3m1", "property": "orbital make-up of the electronic states", "method": {"name": "r²SCAN+rVV10, with Löwdin's projections of the states", "program": "our DFT code", "known_error": "In our tests on 61 crystals, our DFT code and VASP agreed within 0.05 eV on a centre and 1 point on a share nine times in ten, but another choice of orbitals often changes a share by 10 to 60% of itself, and typically moves a centre by 0.1 eV, or by 0.3 for an early metal's d and 0.7 for a metal's p."}, "notes": ["Our DFT code projects the states on free atoms' orbitals, made orthogonal by Löwdin's method, and our own script averages over energy, so counts and shares are approximate.", "A shell's centre is the mean energy of the middle 80% of its filled states, over all its element's atoms, and its marks are the means around their 10% and 90% points. Its count includes its share of the bonds, so a formally empty shell has one too.", "Energies are from the valence-band top, and states are counted down to −17 eV. A shell may have gaps between its marks, so its centre is a mean and needn't be a level. Weight in a distant band can pull a mark far out, and the centre too.", "The shares of the highest filled and the lowest empty state are means over any states that are degenerate with them. Those within 0.3 eV can differ, since a flatter band nearby can outweigh that state.", "The rest of the states lies in shells that aren't named, such as most elements' outer s, or in no orbital, as between the atoms. Most metals' empty p shells aren't projected on, so their neighbours' counts and shares take in part of that weight.", "The empty d shell of Cs isn't projected on, so the other atoms' shares take in part of that weight.", "These states are calculated without spin–orbit coupling, which would split Bi 6p, Br 4p and Cs 5p.", "The remaining notes are on the crystal's structure and ground state.", "Without spin–orbit coupling, the gap in r²SCAN+rVV10 of a compound of Pb, Bi or Po can be far wider than the real one, as it is in PbTe and Bi₂Te₃.", "With spin–orbit coupling a gap in r²SCAN+rVV10 is usually too narrow, so it needn't be nearer the real one than the gap without."], "values": {"filled_shells": {"Cs 5p": {"electrons_per_atom": 6.0, "centre_eV": -7.13, "lower_mark_eV": -7.2, "upper_mark_eV": -7.1}, "Bi 6s": {"electrons_per_atom": 2.0, "centre_eV": -9.5, "lower_mark_eV": -13.4, "upper_mark_eV": -2.5}, "Bi 6p": {"electrons_per_atom": 2.1, "centre_eV": null, "lower_mark_eV": null, "upper_mark_eV": -2.2}, "Br 4p": {"electrons_per_atom": 5.5, "centre_eV": -1.58, "lower_mark_eV": -3.3, "upper_mark_eV": -0.7}}, "shares_within_0.3_eV_of_the_valence_band_top_percent": {"Br 4p": 82, "Bi 6s": 15, "Bi 6p": 2, "the rest": 1}, "shares_within_0.3_eV_of_the_conduction_band_bottom_percent": {"Bi 6p": 66, "Br 4p": 23, "Bi 6s": 1, "the rest": 10}, "shares_of_the_highest_filled_state_percent": {"Br 4p": 83, "Bi 6s": 17, "the rest": 1}, "shares_of_the_lowest_empty_state_percent": {"Bi 6p": 67, "Br 4p": 21, "Bi 6s": 1, "the rest": 11}}, "structure": {"cell": {"a": 7.896, "c": 9.798}, "sites": [["Cs", "1a", 0, 0, 0], ["Cs", "2d", "1/3", "2/3", 0.336], ["Bi", "2d", "1/3", "2/3", 0.8068], ["Br", "3e", 0.5, 0, 0], ["Br", "6i", 0.1638, 0.8362, 0.6593]], "relaxed_in": "r²SCAN+rVV10", "starting_structure": "a measured one from the Crystallography Open Database"}, "ground_state": {"method": "r²SCAN+rVV10", "program": "our DFT code", "energy_above_hull_meV_per_atom": 0, "magnetic_order": "none"}, "notes_on_the_results": {"notes": ["Part of Bi 6p lies far down, among the s bands, which pull its lower mark down to −13.4 eV, and can pull its centre too, which comes out at −4.25 eV, so neither is given as a value.", "The highest energy at which Cs 5p holds most of the states is −7.05 eV, and the next band begins 2.95 eV above that."]}, "run_times": {"this_property": ["Our DFT code, r²SCAN+rVV10 single point with density of states (14 atoms, 48 k-points, 384-point k-mesh for the density of states): 20 s on 16 vCPUs (AMD EPYC)."]}}